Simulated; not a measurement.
{"step": "SiCl2CH2CHCH2* → SiClCH2CHCH2* + Cl*", "face": "NiSi₂(111)", "about": "Part of a network of reactions for the thermal atomic layer deposition of NiSi2 on itself. The slab was cut from the crystal at rev-vdW-DF2's lattice (a = 5.437 Å), and is 10.9 Å thick, with its lowest 50% of atoms held and Si outermost. In rev-vdW-DF2 it had the lowest surface energy of 18 endings of 9 low-index faces that aren't polar, each in its smallest cell, at chemical potentials midway between those of the film's equilibria with its two neighbouring solids. In rev-vdW-DF2's tests of this slab with Cl, CO and an adatom, a finer k-mesh than the energies' moved an energy of adsorption by up to 0.02 eV (2.5%), a wider cell (where the site was the same) by 0.009 eV (1.1%), and more held layers by 0.01 eV (1.2%), where the percentages are of those energies' mean size.", "method": "Plane-wave PAW DFT in our DFT code. rev-vdW-DF2 made the structures and vibrations, from starts that learned potentials proposed, and r²SCAN+rVV10, optB88-vdW and RPBE are single points on those structures. optB88-vdW is close kin to rev-vdW-DF2, so their agreement shows little, and RPBE has no dispersion, so it binds large fragments too weakly. A star marks what is adsorbed. Each fragment is alone in its cell on a clean face, where a film that grows is crowded and rough. Energies are electronic, with no zero-point energy unless they say so. The slab is Ni36Si72, with its lowest 54 atoms held, in a cell of 1.15 nm² by 27.5 Å, with a dipole correction. Its k-mesh is 2×2 shifted for structures and 3×3 shifted for energies, which are extrapolated from a Gaussian smearing of 0.2 eV. Each energy had a search for lower electronic states. rev-vdW-DF2's also tested for a magnet, and the other methods have spin only where it found one. Wavenumbers are with the slab held still, so by the reduced mass the stretch of a bond to one of its atoms is too low, by up to about half where that atom is much the lighter. Reactants and products are each at their lowest found, and apart, from runs that aren't among those timed here. Atoms count as bonded within 1.22 times the sum of their covalent radii plus 0.1 Å, and hollows of different stacking aren't told apart.", "search": "The learned potential PET-MAD began 18 scans and 40 guesses with the bonds half made, and refined the lowest, which it also tried at 24 other places. Another learned potential climbed from 32 copies of the lowest tops. DFT tried 2 of the lowest paths, and a lower one may exist. Moves between sites and conformers are taken to be faster than the step. One calculator jumped between all these structures, which is the likely cause of any warning on its trajectory's energy.", "known_errors": ["Against 15 barriers of small molecules on Ru, Rh, Ir and NiAl, derived from measurements (three are those of functionals that match molecular beams, one of them RPBE), the mean absolute error was 0.41 eV (46% of the mean size) in rev-vdW-DF2, 0.50 (55%) in r²SCAN+rVV10, 0.35 (39%) in optB88-vdW and 0.16 (18%) in RPBE. On average rev-vdW-DF2 put the 7 from the gas 0.56 eV (77%) too low, the 5 splittings on the surface 0.29 eV (31%) too low and the 3 recombinations 0.28 eV (22%) too high. In rev-vdW-DF2, 29 differences between them of over 0.2 eV (0.87 on average) were 58% off, and 86% had the right sign. So rev-vdW-DF2 missed our pass mark (0.2 eV and 25%, with differences under 50% off and 85% right in sign). RPBE met it. Trends between faces are barely tested. No measured case had a halogen, a precursor or a large ligand, or was on Mo or a silicide.", "A random 162 steps were searched again on PET-MAD alone, about three times as hard and from another seed. In rev-vdW-DF2 its top was over 0.1 eV lower (about 14% of a typical barrier) in 24, and that much higher in 11. Only 10 of the lower ones were converged saddles that lead to the products, and those were at most 0.5 eV lower.", "As a test of the program alone, VASP made r²SCAN+rVV10 single points on the same structures for 1099 steps of smaller fragments without spin. Its barriers differed from our DFT code's by a mean 0.004 eV (0.6% of their mean size), and by at most 0.03."], "outcome": "The top is a saddle that was converged on DFT's forces, with a negative curvature along its mode. DFT relaxations from its two sides gave the structures before and after it. Those could stop at 0.05 eV/Å, so either may be a shelf and no true minimum.", "top_above_the_reactants_eV": {"rev-vdW-DF2": 0.67, "r²SCAN+rVV10": 0.71, "optB88-vdW": 0.75, "RPBE": 0.73, "range": "0.08 eV, 11% of their mean size (0.08 eV without RPBE)"}, "reaction_energy_eV": {"rev-vdW-DF2": -0.14, "r²SCAN+rVV10": -0.16, "optB88-vdW": -0.07, "RPBE": -0.13, "range": "0.09 eV, 72% of their mean size (0.09 eV without RPBE)", "signs": "agree"}, "rates": {"about": "By transition-state theory, at kT/h over the highest in free energy of the top and the two sides, with no tunnelling, diffusion or count of equivalent paths. Where two fragments meet, a constant is per site, and is to be multiplied by both coverages. The adsorbate's atoms vibrate harmonically on a rigid slab, with imaginary modes and those under 50 cm⁻¹ raised to that, which understates the entropy of what is loosely bound.", "°C": [200, 300, 400], "forward": {"rev-vdW-DF2_zero_point_change_to_the_top_eV": -0.03, "rev-vdW-DF2_prefactor_over_the_top_at_300_°C_per_s": "3.1e+12", "log10_rate_constant_per_s": {"rev-vdW-DF2": [5.6, 6.9, 7.7], "r²SCAN+rVV10": [5.2, 6.5, 7.4], "optB88-vdW": [4.8, 6.1, 7.1], "RPBE": [5.0, 6.3, 7.2], "range": [0.8, 0.8, 0.6], "range_without_RPBE": [0.8, 0.8, 0.6]}}, "backward": {"rev-vdW-DF2_zero_point_change_to_the_top_eV": 0.0, "rev-vdW-DF2_prefactor_over_the_top_at_300_°C_per_s": "1.6e+12", "log10_rate_constant_per_s": {"rev-vdW-DF2": [3.7, 5.2, 6.2], "r²SCAN+rVV10": [3.0, 4.6, 5.8], "optB88-vdW": [3.5, 5.1, 6.1], "RPBE": [3.0, 4.6, 5.8], "range": [0.7, 0.6, 0.4], "range_without_RPBE": [0.7, 0.6, 0.4]}}}, "in_rev-vdW-DF2": {"apart": {"SiCl2CH2CHCH2*": "C to 1 Si (×2); Si to 1 Si", "SiClCH2CHCH2*": "C to 1 Si (×2); Si to 1 Ni and 2 Si", "Cl*": "Cl to 1 Si"}, "along_the_path": {"before": {"eV_against_the_top_on_the_structures_mesh": -0.64, "parting_Si9–Cl10_Å": 2.08, "bonded": "C to 1 Si (×2); Si to 1 Si"}, "top": {"eV_against_the_top_on_the_structures_mesh": 0.0, "parting_Si9–Cl10_Å": 2.43, "bonded": "C to 1 Si (×2); Si to 1 Ni and 1 Si; Cl to 1 Si"}, "after": {"eV_against_the_top_on_the_structures_mesh": -0.47, "parting_Si9–Cl10_Å": 3.38, "bonded": "C to 1 Si (×2); Si to 1 Ni and 1 Si; Cl to 1 Si"}}, "at_the_top": {"bonds_to_the_slab_Å": {"C1–Si(s)": [1.95], "C4–Si(s)": [1.99], "Si9–Si(s)": [2.35], "Si9–Ni(s)": [2.74], "Cl10–Si(s)": [2.29]}, "own_bonds_Å": {"C1–C4": 1.57, "C4–C6": 1.53, "C6–Si9": 1.9, "Si9–Cl10": 2.43, "Si9–Cl11": 2.11}, "bader_charge_e": -1.48, "bader_charges_e": {"C1": -0.61, "C4": -0.52, "C6": -0.66, "Si9": 1.63, "Cl10": -0.68, "Cl11": -0.74}, "work_function_eV": {"clean": 4.74, "with_it": 4.57}, "d_band_centre_of_the_bonded_atoms_when_clean_eV": -2.67, "largest_move_of_a_slab_atom_Å": 0.28, "wavenumbers_cm-1": "54i 73 86 93 119 152 166 213 227 279 309 384 437 491 578 654 673 737 845 988 1037 1088 1101 1159 1180 1244 1373 1387 2909 2916 2928 2962 2977", "structure_Å": "C1 0.00 0.00 1.78; H2 0.37 -0.87 2.35; H3 0.38 0.90 2.29; C4 -1.57 0.01 1.83; H5 -1.88 0.98 2.26; C6 -2.13 -1.11 2.71; H7 -3.18 -0.90 2.97; H8 -1.57 -1.20 3.65; Si9 -2.12 -2.82 1.89; Cl10 -4.47 -3.34 2.25; Cl11 -1.61 -4.22 3.38; Si(s) 0.91 -0.02 0.06; Si(s) -2.55 0.01 0.09; Ni(s) -2.77 -2.23 -0.71; Si(s) -0.80 -3.40 0.03; Si(s) -4.70 -3.35 -0.03"}}, "run_times": ["a search for a fragment's poses with the learned potential PET-MAD (119 atoms): 1,316 s on 16 vCPUs (AMD EPYC).", "a search for a step's saddles with the learned potential PET-MAD (119 atoms): 990 s on 16 vCPUs (AMD EPYC).", "rev-vdW-DF2 search for a saddle and its ends in our DFT code, with the learned potential PET-MAD choosing the steps (119 atoms): 721 s on 16 vCPUs (AMD EPYC).", "rev-vdW-DF2 relaxation of a slab in our DFT code (108 atoms): 33 s on 16 vCPUs (AMD EPYC).", "rev-vdW-DF2 single point on a slab in our DFT code, with a search for lower electronic states, 3 runs (108 to 119 atoms): 26 to 442 s each on 16 vCPUs (AMD EPYC).", "r²SCAN+rVV10 single point on a slab in our DFT code, with a search for lower electronic states, 2 runs (108 to 119 atoms): 128 to 260 s each on 16 vCPUs (AMD EPYC).", "optB88-vdW single point on a slab in our DFT code, with a search for lower electronic states, 2 runs (108 to 119 atoms): 47 to 76 s each on 16 vCPUs (AMD EPYC).", "RPBE single point on a slab in our DFT code, with a search for lower electronic states, 2 runs (108 to 119 atoms): 34 to 45 s each on 16 vCPUs (AMD EPYC).", "searches for saddles and their ends with a learned potential, and not DFT (119 atoms): 22 s on one shared H100.", "rev-vdW-DF2 force constants of an adsorbate by finite differences in our DFT code, 2 runs (119 atoms): 452 to 738 s each on 16 vCPUs (AMD EPYC)."]}